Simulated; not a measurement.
{"property": "adsorption energy", "adsorbate": "H2", "adsorbate_name": "hydrogen", "adsorbate_formula": "H2", "surface": "bare Ir(111)", "series": ["Adsorption of light diatomic gases on bare Ir(111), changing the molecule", "Adsorption of H2 on the close-packed faces of bare metals, changing the metal"], "definition": "The energy of the slab with one adsorbate, less those of the relaxed clean slab and the free adsorbate, so that a negative one means binding. It has no zero-point, thermal or spin–orbit term.", "method": "Plane-wave PAW DFT, with a dipole correction and Gaussian smearing of 0.2 eV, extrapolated to none. r²SCAN+rVV10 relaxed the slabs at a cutoff of 570 eV with a shifted 2×2 mesh, and their energies are single points with a shifted 3×3 mesh. rev-vdW-DF2 and vdW-DF2 each relaxed the lowest structure and its references again, with no search of its own (so a looser form may be lower in it) and with the slab scaled to its own lattice, at 510 eV (570 for vdW-DF2). The free adsorbate is in a box, at Γ with 0.01 eV of smearing. The DFT code's cutoffs are the middle of a smooth edge, and its single points have its search for lower electronic states. The slab's runs have no spin.", "slab": "The slab was cut from the bulk crystal, with 4 atomic layers. The lowest 2 are held at the bulk's places. Its cell has 64 Ir, and one adsorbate on one side, which is 0.98 per nm².", "search": "The learned potential PET-MAD with D3 and another learned potential proposed poses from 208 starts and 24 further moves. DFT took a few steps in 10 trials, and went on to relax 6. The search was for the whole molecule, and didn't look for its reactions, whose products may lie much lower. Starts were put in contact, so a barrier may lie between the gas and a structure here.", "known_errors": "Against 16 measured energies of NH₃ and small organic molecules on Cu, Ag, Au and Pt, r²SCAN+rVV10 failed our check. It missed them by 0.22 eV on average (31% of their mean), always binding too strongly, and changes between like cases by 0.22 eV (42%). The other methods' errors in the energies were 11% in rev-vdW-DF2, 34% in vdW-DF2 and 55% in RPBE (4 cases). Against the RPA on its own structures, on Cu, Ru, Mo and TiN, r²SCAN+rVV10 bound molecules more strongly by 0.42 eV on average (44%, in 38 cases), and atoms and radicals by 0.45 eV (12%, in 17). rev-vdW-DF2 did so by 21% and 13%. In 70 random cases, two searches that were at least as thorough as this one differed by over 0.05 eV in five (by up to 1.2 eV, or about 50%), and in a sixth only one of them found a minimum with the molecule whole. So a lower structure is missed in a few per cent or more. In 25 cases, 1.3 to 2 times the area moved the energy by 0.02 eV on average (1%), and 0.19 at most. On ten metallic faces two more held layers moved CO's and O's energies by 0.06 eV on average (2%), and by 0.13 at most. ", "adsorption_energy_eV": {"r²SCAN+rVV10": -0.06, "rev-vdW-DF2": -0.05, "vdW-DF2": -0.05}, "lower_product_from_another_start": {"about": "So in r²SCAN+rVV10 the whole adsorbate is at best metastable. The barrier to this wasn't calculated and may be high, and other products may lie lower.", "binding": "It is split into 2 × H (bonded to the surface's Ir). Within the adsorbate 1 H–H bond opened."}, "in_r²SCAN+rVV10": {"geometry": {"about": "A bond here is a distance within 0.4 Å of the sum of two covalent radii, or 0.3 Å with H.", "binding": "No atom of it is within bonding distance of the surface, and it has no ordinary hydrogen bond.", "pair_that_comes_nearest_to_a_bond_ang": {"adsorbate H to surface Ir": 2.92}, "height_of_its_lowest_H_over_the_outermost_Ir_ang": 2.92, "its_most_changed_bonds_free_and_adsorbed_ang": {"H–H": [[0.741, 0.746]]}, "largest_move_in_the_slab_but_for_H_ang": {"Ir": 0.0}, "shortest_distance_to_its_periodic_images_ang": 10.8}, "parts_of_the_energy_eV": {"straining_the_slab": 0.0, "straining_the_adsorbate": 0.0, "joining_the_two_in_those_shapes": -0.06}, "rVV10's_term_within_the_whole_eV": -0.04, "bader_charges_e": {"net_on_the_adsorbate's_atoms": -0.01}, "dipole_of_the_free_adsorbate_debye": 0.0, "work_function_clean_and_covered_eV": [5.63, 5.58], "d_band_centre_of_the_clean_site_from_the_fermi_level_eV": {"Ir": -2.32}, "vibrations": {"about": "Harmonic and unscaled. The slab is fixed. Modes against the surface are rough, and those under 100 cm⁻¹ aren't listed.", "free_per_cm": [4434], "adsorbed_per_cm": [4341, 133, 106, 103], "change_of_zero_point_energy_on_adsorption_eV": 0.02}, "structure": {"about": "In Å, from the slab's nearest atom, with z along the outward normal.", "cell_ang": [[10.844, 0.0, 0.0], [-5.422, 9.391, 0.0], [0.0, 0.0, 24.0]], "adsorbate": ["H 0.00 0.04 3.66", "H 0.01 0.11 2.92"], "nearest_atoms_of_the_slab": ["Ir 0.00 0.00 0.00", "Ir 1.36 2.35 0.00", "Ir -1.35 2.35 0.00", "Ir 2.71 0.00 0.00", "Ir -2.71 0.00 0.00", "Ir 1.36 -2.35 0.00", "Ir -1.36 -2.35 0.00", "Ir 1.36 0.78 -2.17", "Ir -1.35 0.78 -2.17", "Ir 0.00 -1.57 -2.17"]}}, "as_the_other_functionals_relaxed_it": {"rev-vdW-DF2": {"lattice_longer_by_percent": 0.6, "distance_from_its_H_to_Ir_ang": 3.15}, "vdW-DF2": {"lattice_longer_by_percent": 4.0, "distance_from_its_H_to_Ir_ang": 3.29}}, "orbital_levels_from_the_vacuum_eV": {"about": "An empty level within 1.2 eV of the vacuum is left out.", "r²SCAN+rVV10": {"free_adsorbate": {"highest_filled": -10.78}}}, "runs_below": "They are those on the slab with its adsorbate, and any that ran out of memory. The references' had like inputs, and are left out with their warnings. The first steps were stopped after six on purpose, which the DFT code can call a failure.", "run_times": ["relaxations with a learned potential, and not DFT (66 atoms): 26 s on one shared H100.", "search for poses with the learned potential PET-MAD-S 1.6.0 and D3 (66 atoms): 346 s on 16 vCPUs (AMD EPYC).", "r²SCAN+rVV10 first steps from several poses in the DFT code, 3 runs (66 atoms): 445 to 551 s each on 8 vCPUs (AMD EPYC).", "r²SCAN+rVV10 relaxation, 3 runs (66 atoms): 68 to 247 s each on 8 vCPUs (AMD EPYC).", "r²SCAN+rVV10 forces at displaced structures, for vibrations, in the DFT code (66 atoms): 874 s on 8 vCPUs (AMD EPYC).", "r²SCAN+rVV10 single point, 4 runs (66 atoms): 355 to 649 s each on 8 vCPUs (AMD EPYC).", "rev-vdW-DF2 relaxation, 2 runs (66 atoms): 82 to 159 s each on 8 vCPUs (AMD EPYC).", "rev-vdW-DF2 single point, 2 runs (66 atoms): 80 to 89 s each on 8 vCPUs (AMD EPYC).", "vdW-DF2 relaxation, 2 runs (66 atoms): 112 to 140 s each on 8 vCPUs (AMD EPYC).", "vdW-DF2 single point, 2 runs (66 atoms): 112 to 117 s each on 8 vCPUs (AMD EPYC)."]}